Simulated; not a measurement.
{"formula": "Cs5BaBr6", "space_group": "C2/m", "property": "electric field gradients and quadrupole couplings", "method": {"name": "r²SCAN+rVV10", "program": "dft", "known_error": "In our tests on 74 crystals, 83 quadrupole couplings of various elements lay typically 10% from the measured ones, and within 25% four times in five, though small ones can be far off."}, "notes": ["The gradients are for atoms at rest. Vzz is the tensor's principal value of largest size. A coupling is the size of eQVzz/h, for the isotope's tabulated quadrupole moment Q (Stone, IAEA, INDC(NDS)-0833, 2021). A site's number counts its element's sites in the structure's order."], "caution": "Some of these results are doubtful; see the notes after them.", "structure": {"cell": {"a": 8.768, "b": 15.069, "c": 8.713, "beta": 109.37}, "sites": [["Cs", "2a", 0, 0, 0], ["Cs", "4g", 0, 0.3235, 0], ["Cs", "4h", 0, 0.1636, 0.5], ["Ba", "2d", 0, 0.5, 0.5], ["Br", "4i", 0.2783, 0, 0.74], ["Br", "8j", 0.2288, 0.3468, 0.7296]], "relaxed_in": "r²SCAN+rVV10", "starting_structure": "a guess, made by putting other elements into another crystal's structure, and relaxing or resizing it with learned potentials"}, "values": {"sites": {"Cs1": {"Vzz_1e21_V_per_m2": -5.43, "asymmetry": 0.63, "isotope": "133Cs", "quadrupole_coupling_size_MHz": 0.451, "highest_NQR_line_MHz": 0.093}, "Cs2": {"Vzz_1e21_V_per_m2": -2.65, "asymmetry": 0.63, "isotope": "133Cs", "quadrupole_coupling_size_MHz": 0.22, "highest_NQR_line_MHz": 0.045}, "Cs3": {"Vzz_1e21_V_per_m2": 2.6, "asymmetry": 0.52, "isotope": "133Cs", "quadrupole_coupling_size_MHz": 0.216, "highest_NQR_line_MHz": 0.045}, "Ba": {"Vzz_1e21_V_per_m2": 0.75, "asymmetry": 0.27, "isotope": "137Ba", "quadrupole_coupling_size_MHz": 4.31, "highest_NQR_line_MHz": 2.18}, "Br1": {"Vzz_1e21_V_per_m2": 3.27, "asymmetry": 0.22, "Vzz_axis": "towards a neighbouring Ba", "isotope": "79Br", "quadrupole_coupling_size_MHz": 24.4, "highest_NQR_line_MHz": 12.3}, "Br2": {"Vzz_1e21_V_per_m2": 3.09, "asymmetry": 0.19, "Vzz_axis": "towards a neighbouring Ba", "isotope": "79Br", "quadrupole_coupling_size_MHz": 23.1, "highest_NQR_line_MHz": 11.6}}}, "ground_state": {"method": "r²SCAN+rVV10", "program": "dft", "energy_above_hull_meV_per_atom": 80, "magnetic_order": "none"}, "notes_on_the_results": {"notes": ["By Löwdin's projections, Br1's p orbital along the axis of Vzz holds 1.80 electrons, and the two across it 1.81 each on average; Br2's p orbital along the axis of Vzz holds 1.80 electrons, and the two across it 1.81 each on average. These counts move charge from anions to cations, so they compare only between sites with like neighbours, and to about 0.03 electron. In our tests an imbalance of under 0.2 electron followed the gradient poorly.", "At Cs1, Cs2, Cs3 and Ba, a coarser mesh of k-points may change the gradient by up to a quarter, or by 0.04 × 10²¹ V/m² where it is small.", "The remaining notes are on the crystal's structure and ground state.", "The ground state's Fermi level lies about 0.6 eV above a gap of about 4.8 eV, with 1 electron between them for every 12 atoms."]}, "run_times": {"this_property": ["r²SCAN+rVV10 single point with electric field gradients, 2 runs (12 atoms): 23 s (192 k-points) and 38 s (360 k-points) on 16 vCPUs (Intel Xeon).", "r²SCAN+rVV10 single point (12 atoms, 192 k-points): 33 s on 16 vCPUs (Intel Xeon).", "Together these used 25 vCPU-minutes."]}}